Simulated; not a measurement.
{"formula": "MoN2", "space_group": "P6_3/mmc", "property": "Seebeck coefficient against doping and temperature", "of": {"carriers": "holes"}, "method": {"name": "Boltzmann equation at a constant relaxation time, on r²SCAN's bands with spin–orbit coupling", "program": "The DFT code and BoltzTraP2 26.3.1", "known_error": "In our only tests with gaps over 1 eV in r²SCAN, on three oxides and TiCoSb, whose gaps reach 2.2 eV, it fell short of all 14 measured coefficients, typically by a third."}, "notes": ["BoltzTraP2 interpolated the bands from 159 k-points that symmetry leaves distinct, and misses further points near the edges by about 2 meV.", "Each mass is that of one parabolic band with as many holes and the same conductivity or Seebeck coefficient. Those are of the holes alone, and count the undoped crystal's own among them.", "The values without an axis are for grains of all orientations side by side.", "While one sign of carrier conducts, the coefficient depends on how the relaxation time changes with energy, and not on its length. The second set of values has scattering in proportion to the density of states, which in doped crystals missed measurements by more, nearly always falling short, and sometimes had the wrong sign.", "Doping only moves the Fermi level in the static crystal's bands, which is crude at 10²¹ per cm³. Phonon drag and polarons are left out, and whether the crystal can be so doped or so heated isn't calculated.", "The remaining notes are on the crystal's structure and ground state.", "The gap in r²SCAN is typically 20 to 30% too narrow, by our tests."], "caution": "Some of these results are doubtful; see the notes after them.", "structure": {"cell": {"a": 2.912, "c": 7.715}, "sites": [["Mo", "2c", "1/3", "2/3", 0.25], ["N", "4e", 0, 0, 0.0893]], "relaxed_in": "r²SCAN", "starting_structure": "a calculated one from the Open Quantum Materials Database"}, "values": {"net_doping_per_cm3": [1e+18, 1e+19, 1e+20, 1e+21], "seebeck_coefficient_microvolt_per_K": {"300 K": [474, 282, 130, 41], "600 K": [594, 398, 216, 80], "900 K": [624, 464, 273, 115]}, "seebeck_coefficient_with_scattering_by_density_of_states_microvolt_per_K": {"300 K": [400, 208, 63, 17], "600 K": [506, 310, 137, 36], "900 K": [565, 377, 191, 56]}, "seebeck_coefficient_by_axis_microvolt_per_K": {"a": {"300 K": [473, 281, 128, 42], "600 K": [593, 397, 215, 82], "900 K": [625, 464, 274, 119]}, "c": {"300 K": [475, 283, 132, 41], "600 K": [597, 400, 217, 77], "900 K": [622, 463, 271, 107]}}, "conductivity_over_relaxation_time_1e18_per_ohm_m_s": {"300 K": [0.056, 0.56, 5.3, 44], "600 K": [0.051, 0.51, 5.0, 42], "900 K": [0.05, 0.47, 4.6, 40]}, "conductivity_over_relaxation_time_by_axis_1e18_per_ohm_m_s": {"a": {"300 K": [0.056, 0.56, 5.2, 43], "600 K": [0.051, 0.51, 4.9, 42], "900 K": [0.05, 0.47, 4.6, 40]}, "c": {"300 K": [0.055, 0.55, 5.3, 45], "600 K": [0.052, 0.52, 5.0, 43], "900 K": [0.051, 0.48, 4.7, 40]}}, "undoped_seebeck_coefficient_microvolt_per_K": {"600 K": 394, "900 K": 231}, "undoped_seebeck_coefficient_with_scattering_by_density_of_states_microvolt_per_K": {"600 K": 856, "900 K": 589}, "undoped_seebeck_coefficient_by_axis_microvolt_per_K": {"a": {"600 K": 461, "900 K": 237}, "c": {"600 K": 278, "900 K": 221}}, "undoped_conductivity_over_relaxation_time_1e18_per_ohm_m_s": {"600 K": 0.00018, "900 K": 0.015}, "undoped_conductivity_over_relaxation_time_by_axis_1e18_per_ohm_m_s": {"a": {"600 K": 0.00017, "900 K": 0.015}, "c": {"600 K": 0.00019, "900 K": 0.015}}, "undoped_carriers_of_each_sign_per_cm3": {"600 K": 2400000000000000.0, "900 K": 2.2e+17}, "fermi_level_below_the_valence_band_top_eV": {"300 K": [-0.07, -0.01, 0.08, 0.29], "600 K": [-0.21, -0.09, 0.04, 0.28], "900 K": [-0.38, -0.2, -0.01, 0.26]}, "conductivity_mass_in_electron_masses": {"300 K": [0.5, 0.51, 0.54, 0.65], "600 K": [0.55, 0.55, 0.57, 0.67], "900 K": [0.59, 0.6, 0.61, 0.7]}, "seebeck_mass_in_electron_masses": {"300 K": [0.86, 0.88, 1.1, 1.4], "600 K": [1.1, 1.1, 1.2, 1.4], "900 K": [1.2, 1.2, 1.3, 1.4]}, "highest_power_factor_over_relaxation_time_1e10_W_per_m_K2_s": {"300 K": 9.7, "600 K": 30, "900 K": 54}, "doping_at_that_power_factor_per_cm3": {"300 K": 2e+20, "600 K": 4e+20, "900 K": 7e+20}, "seebeck_coefficient_at_that_power_factor_microvolt_per_K": {"300 K": 91, "600 K": 120, "900 K": 132}, "with_a_coefficient_of_at_least_100_microvolt_per_K": {"highest_power_factor_over_relaxation_time_1e10_W_per_m_K2_s": {"300 K": 9.6}, "doping_at_that_power_factor_per_cm3": {"300 K": 2e+20}, "seebeck_coefficient_at_that_power_factor_microvolt_per_K": {"300 K": 101}}, "gap_of_these_bands_eV": 1.13}, "ground_state": {"method": "r²SCAN", "program": "dft", "energy_above_hull_meV_per_atom": 32, "magnetic_order": "none"}, "notes_on_the_results": {"notes": ["The undoped crystal's own electrons and holes change the coefficient by 10 μV/K or more up to 10¹⁸ per cm³ at 900 K, and the second set's often at heavier doping and lower temperature too. Those values hang on the gap, and on giving electrons and holes the same relaxation time. r²SCAN usually makes a gap too narrow. HSE06 gives these bands a gap of 1.50 eV.", "The bands have a gap of 1.13 eV, against a gap of 1.24 eV without spin–orbit coupling.", "Within 0.3 eV of their top, the valence bands have maxima at H (2 valleys) and at H (2 valleys, 0.08 eV lower). Valleys with a barrier of under 15 meV between them count as one.", "The undoped values hang on the gap, and the coefficient above all on the assumption that electrons and holes have the same relaxation time. At 600 K they hold only for a perfect crystal, since a real one's defects can outnumber so few carriers. At 600 K the coefficient can be tens of μV/K off, since the sums count no state over 18 kT from the Fermi level. At 300 K the gap is too wide for the sums to give them.", "The highest power factor is sought among the dopings of 10¹⁷ to 10²¹ per cm³ that give the coefficient the carriers' own sign, and leave the Fermi level within 0.5 eV of the gap. At 300 K its coefficient is under 100 μV/K in size, so the carriers' own conduction of heat would leave a poor thermoelectric."]}, "run_times": {"this_property": ["r²SCAN+SOC single point with band energies, 2 runs (6 atoms, 192 k-points): 8 s (bands at 28 k-points) and 10 s (bands at 63 k-points) on 4 vCPUs (AMD EPYC).", "r²SCAN+SOC single point with band energies (6 atoms, 192 k-points, bands at 108 k-points): 6 s on 16 vCPUs (AMD EPYC).", "BoltzTraP2, band interpolation and Boltzmann transport (6 atoms, 6 bands, 159 irreducible k-points): 7 s on 4 vCPUs (AMD EPYC).", "BoltzTraP2, band interpolation and search for valleys (6 atoms, 6 bands, 159 irreducible k-points): 4 s on 4 vCPUs (AMD EPYC).", "Together these used 3.5 vCPU-minutes."]}}